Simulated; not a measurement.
{"formula": "MnFeN2", "space_group": "I-42d", "property": "magnetic ordering temperature, exchange couplings and magnons", "method": {"name": "r²SCAN linear response, with a classical Monte Carlo", "program": "The DFT code and UppASD 6.0.2"}, "notes": ["The spins are turned slightly, with all the electrons free to relax, and the energy is mapped on E = −Σ J e·e over pairs of unit vectors, so a positive J favours parallel spins.", "The Curie–Weiss temperature is much rougher than an ordering temperature, and can have the wrong sign where couplings compete.", "A coupling's neighbours are the number of such pairs that an atom of its first site has, on average.", "The remaining notes are on the crystal's structure and ground state.", "r²SCAN can give a metal moments that are too large, or that the real one lacks, and can choose the wrong order."], "caution": "Some of these results are doubtful; see the notes after them.", "values": {"curie_temperature_K": 1070, "mean_field_temperature_K": 1520, "curie_weiss_temperature_K": -1880, "model_keeps_the_order": true, "magnon_bandwidth_meV": 472, "spin_wave_stiffness_meV_Å2": 2070, "exchange_stiffness_pJ_per_m": 19, "mean_spins_with_what_they_induce_μB": {"Mn": 2.79, "Fe": 3.79}, "chief_couplings": [{"pair": "Mn–Mn", "distance_Å": 3.12, "neighbours": 4, "spins": "parallel", "J_meV": 29.1}, {"pair": "Mn–Mn", "distance_Å": 4.43, "neighbours": 4, "spins": "parallel", "J_meV": -8.5}, {"pair": "Mn–Mn", "distance_Å": 5.4, "neighbours": 8, "spins": "parallel", "J_meV": -3.5}, {"pair": "Fe–Fe", "distance_Å": 3.12, "neighbours": 4, "spins": "parallel", "J_meV": -55.3}, {"pair": "Fe–Fe", "distance_Å": 4.43, "neighbours": 4, "spins": "parallel", "J_meV": 3.9}, {"pair": "Mn–Fe", "distance_Å": 3.13, "neighbours": 8, "spins": "opposed", "J_meV": -55.5}, {"pair": "Mn–Fe", "distance_Å": 4.39, "neighbours": 2, "spins": "opposed", "J_meV": -4.8}]}, "structure": {"cell": {"a": 4.429, "c": 8.789}, "sites": [["Mn", "4a", 0, 0, 0], ["Fe", "4b", 0, 0, 0.5], ["N", "8d", 0.2349, 0.25, 0.125]], "relaxed_in": "r²SCAN", "starting_structure": "a calculated one from the Alexandria database"}, "ground_state": {"method": "r²SCAN", "program": "dft", "energy_above_hull_meV_per_atom": 43, "magnetic_order": "ferrimagnetic"}, "notes_on_the_results": {"notes": ["In this calculation it is a metal. The moment on N (0.17 μB) counts as induced, and not as a spin. Induced moments are by Hirshfeld's partitioning.", "All of one atom's couplings add up to: Mn +493, Fe +265 meV. In such a sum each counts as positive where it favours this order. The model fades them out between 12 and 24 Å, and each sum is of the faded ones, though the chief couplings are given whole. In the model, parallel spins lie 425 meV per spin above this order, with the structure held.", "In the model this order is stable against every small turn, so no spiral, canting or other order lies lower.", "Couplings that oppose this order cancel 33% of those that favour it. The Monte Carlo's figure is sensitive to errors in that share. In a ferrimagnet the Curie–Weiss temperature describes only the susceptibility far above the transition, and says little about the transition itself.", "The magnons are from linear spin-wave theory without anisotropy. Their stiffness is the geometric mean of three principal values that run from 1500 to 2400 meV Å². The higher magnons would be broadened by the electrons' spin flips.", "The response is on a k-mesh of 1,024 points, with a smearing of 0.1 eV.", "A metal's distant couplings converge slowly. In our test on 142 metals of up to 16 atoms, by the force theorem, a k-mesh 1.5 times as fine, with the couplings faded out by 36 Å, changed the mean-field temperature by a median 1%. It changed those stiffnesses and magnon speeds that we would give as values by a median 3%, and one in ten by over 14%, and it reversed the order's stability against small turns in 9 of the metals."]}, "run_times": {"this_property": ["r²SCAN single point (8 atoms, 200 k-points, spin-polarised, light settings): 7 s on 4 vCPUs (AMD EPYC).", "r²SCAN single point with exchange couplings (8 atoms, 1,024 k-points, spin-polarised): 7.2 min on 4 vCPUs (Intel Xeon).", "UppASD, classical Heisenberg Monte Carlo temperature scan with the model's ground state and spin waves (4 spins and 5,396 couplings per cell, supercells of some thousands of spins): 8.7 min on 4 vCPUs (AMD EPYC).", "Together these used 64 vCPU-minutes."]}}